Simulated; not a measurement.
{"formula": "C8H7IO2Ru", "space_group": "P-1", "property": "orbital make-up of the electronic states", "method": {"name": "r²SCAN+rVV10, with Löwdin's projections of the states", "program": "our DFT code", "known_error": "In our tests on 61 crystals, our DFT code and VASP agreed within 0.05 eV on a centre and 1 point on a share nine times in ten, but another choice of orbitals often changes a share by 10 to 60% of itself, and typically moves a centre by 0.1 eV, or by 0.3 for an early metal's d and 0.7 for a metal's p."}, "notes": ["Our DFT code projects the states on free atoms' orbitals, made orthogonal by Löwdin's method, and our own script averages over energy, so counts and shares are approximate.", "A shell's centre is the mean energy of the middle 80% of its filled states, over all its element's atoms, and its marks are the means around their 10% and 90% points. Its count includes its share of the bonds, so a formally empty shell has one too.", "What a shell has below the lowest energy that is counted, as in the 2s bands of N, O and F, is left out, so its count can be short.", "Energies are from the valence-band top, and states are counted down to −12 eV. A shell may have gaps between its marks, so its centre is a mean and needn't be a level. Weight in a distant band can pull a mark far out, and the centre too.", "The shares of the highest filled and the lowest empty state are means over any states that are degenerate with them. Those within 0.3 eV can differ, since a flatter band nearby can outweigh that state.", "The rest of the states lies in shells that aren't named, such as most elements' outer s, or in no orbital, as between the atoms. Most metals' empty p shells aren't projected on, so their neighbours' counts and shares take in part of that weight.", "These states are calculated without spin–orbit coupling, which would split I 5p.", "The remaining notes are on the crystal's structure and ground state.", "In a crystal of molecules, the gap in r²SCAN+rVV10 was typically 35 to 45% narrower than by G₀W₀ in our tests."], "values": {"filled_shells": {"Ru 4d": {"electrons_per_atom": 6.9, "centre_eV": -2.74, "lower_mark_eV": -7.3, "upper_mark_eV": -0.5}, "H 1s": {"electrons_per_atom": 0.6, "centre_eV": -5.98, "lower_mark_eV": -9.2, "upper_mark_eV": -3.7}, "C 2p": {"electrons_per_atom": 2.7, "centre_eV": -5.39, "lower_mark_eV": -8.7, "upper_mark_eV": -2.1}, "O 2p": {"electrons_per_atom": 4.4, "centre_eV": -6.5, "lower_mark_eV": -9.3, "upper_mark_eV": -3.4}, "I 5p": {"electrons_per_atom": 5.4, "centre_eV": -1.09, "lower_mark_eV": -2.5, "upper_mark_eV": -0.1}}, "shares_within_0.3_eV_of_the_valence_band_top_percent": {"I 5p": 57, "Ru 4d": 25, "C 2p": 13, "O 2p": 2, "the rest": 3}, "shares_within_0.3_eV_of_the_conduction_band_bottom_percent": {"Ru 4d": 38, "C 2p": 27, "I 5p": 20, "O 2p": 2, "H 1s": 2, "the rest": 11}, "shares_of_the_highest_filled_state_percent": {"I 5p": 54, "Ru 4d": 24, "C 2p": 15, "O 2p": 3, "the rest": 3}, "shares_of_the_lowest_empty_state_percent": {"Ru 4d": 39, "C 2p": 26, "I 5p": 18, "H 1s": 2, "O 2p": 1, "the rest": 14}}, "structure": {"cell": {"a": 6.808, "b": 7.354, "c": 9.906, "alpha": 93.11, "beta": 95.58, "gamma": 107.79}, "sites": [["Ru", "2i", 0.0298, 0.2257, 0.23], ["H", "2i", 0.1656, 0.7961, 0.2979], ["H", "2i", 0.1628, 0.8984, 0.4643], ["H", "2i", 0.2667, 0.2803, 0.5088], ["H", "2i", 0.3272, 0.0541, 0.1051], ["H", "2i", 0.3534, 0.5751, 0.3477], ["H", "2i", 0.3861, 0.4322, 0.0978], ["H", "2i", 0.4005, 0.8931, 0.4076], ["C", "2i", 0.0972, 0.7247, 0.9331], ["C", "2i", 0.1297, 0.6629, 0.6716], ["C", "2i", 0.2491, 0.9108, 0.3763], ["C", "2i", 0.2836, 0.1024, 0.3244], ["C", "2i", 0.2903, 0.2716, 0.4026], ["C", "2i", 0.3204, 0.1512, 0.1888], ["C", "2i", 0.333, 0.427, 0.317], ["C", "2i", 0.3543, 0.3516, 0.1855], ["O", "2i", 0.1758, 0.6906, 0.0323], ["O", "2i", 0.2136, 0.5856, 0.6046], ["I", "2i", 0.2593, 0.1285, 0.7932]], "relaxed_in": "r²SCAN+rVV10", "starting_structure": "a measured one from the Crystallography Open Database"}, "ground_state": {"method": "r²SCAN+rVV10", "program": "our DFT code", "energy_above_hull_meV_per_atom": 166, "magnetic_order": "none"}, "run_times": {"this_property": ["Our DFT code, r²SCAN+rVV10 single point with density of states (38 atoms, 48 k-points, 432-point k-mesh for the density of states): 98 s on 16 vCPUs (AMD EPYC)."]}}